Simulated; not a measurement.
{"formula": "SrAgCrF6", "space_group": "P2_1/c", "property": "relaxed structure and formation energy", "method": {"name": "r²SCAN+U (U = 1 eV on Cr)", "program": "dft", "known_error": "On oxides and halides with a U in our tests, it missed measured formation enthalpies by 0.03 eV per atom and volumes by 1% on average. Its competing phases and elements may have used any of our builds. Put on one zero, their energies agreed within 0.13 meV per atom in nine of ten, but about one magnetic run in fifty ended in another state."}, "notes": ["A learned potential took the relaxation's first steps, and DFT finished it. No distortion of lower symmetry was looked for, except any that an order of spins or orbitals brings, so the crystal may be unstable against one.", "The hull is built from a list of measured and predicted phases of these elements, in the same method. Most of those were relaxed by a learned potential and then loosely by DFT, which in a few left the potential's cell as it was.", "The energies of the metals with a U, and of O₂, F₂ and Cl₂, each have a shift that is fitted to measured formation enthalpies.", "In our tests on fluorides of Cr and Co, the method favoured the metal's higher valence by about 0.2 eV per metal atom, which bears on the energy above the hull.", "A label such as F1 counts that element's sites, in the structure's order.", "The formation energy is relative to fcc Ag, fcc Sr (ferromagnetic in r²SCAN, unlike the real metal; the moments lower that metal by about 8 meV per Sr atom), Cr's fitted energy and F₂'s fitted energy.", "Our list of phases has no other structure of this formula, so none was compared.", "In our tests on five chlorides and bromides, the gap in r²SCAN with a U was up to 1.5 eV too narrow. We have tested no fluoride, whose gap may be several eV too narrow.", "r²SCAN+U can choose the wrong magnetic order, or give one to a crystal that really has none."], "caution": "Some of these results are doubtful; see the notes after them.", "structure": {"cell": {"a": 5.581, "b": 9.489, "c": 9.552, "beta": 93.13}, "sites": [["Ag", "4e", 0.2242, 0.0467, 0.3847], ["Sr", "4e", 0.2556, 0.6733, 0.51], ["Cr", "4e", 0.2738, 0.0807, 0.7407], ["F", "4e", 0.0369, 0.185, 0.6337], ["F", "4e", 0.03, 0.0134, 0.8585], ["F", "4e", 0.2211, 0.583, 0.1217], ["F", "4e", 0.3382, 0.2255, 0.8739], ["F", "4e", 0.4769, 0.6513, 0.8685], ["F", "4e", 0.4941, 0.0248, 0.1464]], "relaxed_in": "r²SCAN+U (U = 1 eV on Cr)", "before_relaxation": {"source": "a guess, made by putting other elements into another crystal's structure, and relaxing or resizing it with learned potentials", "space_group": "P2_1/c", "cell": {"a": 5.659, "b": 9.35, "c": 9.718, "beta": 93.69}, "sites": [["Ag", "4e", 0.2161, 0.0453, 0.3932], ["Sr", "4e", 0.2613, 0.6702, 0.5081], ["Cr", "4e", 0.2748, 0.0821, 0.7364], ["F", "4e", 0.0367, 0.1852, 0.6292], ["F", "4e", 0.042, 0.0281, 0.8628], ["F", "4e", 0.2084, 0.5902, 0.1306], ["F", "4e", 0.3656, 0.2366, 0.8524], ["F", "4e", 0.4939, 0.6425, 0.8861], ["F", "4e", 0.4948, 0.0222, 0.1484]]}}, "values": {"formation_energy_eV_per_atom": -3.056, "energy_above_hull_meV_per_atom": 0, "band_gap_eV": 3.51, "gap_is_direct": false, "least_direct_gap_eV": 3.59, "density_g_per_cm3": 4.75, "volume_Å3_per_atom": 14.03, "magnetic_order": "ferromagnetic", "kind_of_order_is_decided_in_this_method": false, "net_moment_μB_per_formula_unit": 3.0, "dimensions_of_bonding": 3, "is_polar": false, "nearest_neighbours_Å": {"Cr–F": 1.89, "Ag–F": 2.26, "Sr–F": 2.47}, "neighbours": {"Ag": "7 F at 2.26 to 2.80 Å [2 more F at 2.96 to 2.98 Å]", "Sr": "8 F at 2.47 to 2.61 Å", "Cr": "6 F at 1.89 to 1.94 Å [CrF₆ octahedron, angles 84 to 95°]", "F1 and F5": "1 Cr at 1.90 to 1.91 Å, 1 Sr at 2.47 to 2.51 Å and 1 Ag at 2.36 to 2.64 Å", "F2 and F6": "1 Cr at 1.92 Å, 2 Sr at 2.53 to 2.61 Å and 1 Ag at 2.72 to 2.80 Å", "F3": "1 Cr at 1.94 Å, 2 Ag at 2.51 and 2.58 Å and 1 Sr at 2.56 Å", "F4": "1 Cr at 1.89 Å, 1 Ag at 2.26 Å and 1 Sr at 2.52 Å"}, "shortest_distances_of_other_pairs_Å": {"Ag–Cr": 3.2, "Sr–Cr": 3.53, "Ag–Ag": 3.54, "Ag–Sr": 3.74}, "lowest_mixture_of_other_formulas": [{"formula": "Ag2CrF5", "space_group": "C2/c", "share_of_atoms": 0.444, "formation_energy_eV_per_atom": -2.145, "structure_is_from": "Alexandria"}, {"formula": "SrCrF5", "space_group": "P2_12_12_1", "share_of_atoms": 0.389, "formation_energy_eV_per_atom": -3.578, "structure_is_by_analogy": true}, {"formula": "SrF2", "space_group": "Fm-3m", "share_of_atoms": 0.167, "formation_energy_eV_per_atom": -4.254, "structure_is_from": "the Materials Project"}], "energy_above_that_mixture_meV_per_atom": -2}, "notes_on_the_results": {"notes": ["The lowest orders that were compared lie within 1 meV per magnetic atom of each other, so in this method the crystal would order only below about 10 K, if at all, unless other pairs of spins couple more strongly.", "Through its 7 F, Ag shares faces with 1 Sr and 1 Cr, edges with 1 Ag, 1 Sr and 1 Cr, and corners with 4 Sr and 2 Cr. Through its 8 F, Sr shares a face with 1 Ag, edges with 1 Ag, 2 Sr and 2 Cr, and corners with 4 Ag and 4 Cr. Through its 6 F, Cr shares a face with 1 Ag, edges with 1 Ag and 2 Sr, and corners with 2 Ag and 4 Sr.", "The relaxed crystal is itself among the listed phases, one built by analogy with a form of NaSrCrF₆.", "The magnetic order is undecided, since the lowest states are too close to rank with confidence.", "The gap depends on the order: in r²SCAN+U and on the same k-points, another state, with opposed spins and no net moment, has a gap that is 0.13 eV wider.", "Occupations of the d shells' natural orbitals, out of 1 for each spin, with U = 1 eV on Cr: Cr, majority 0.98 × 2, 0.97, 0.24 × 2 and minority 0.20 × 2, 0.09 × 3.", "The band gap is indirect, from the zone-boundary point k = (0.5, 0, 0) to Γ. Both edges of the gap belong to the majority spin. The least direct gap within one spin lies at Γ. Here k is in the reciprocal axes of the conventional cell."]}, "run_times": {"relaxation_and_ground_state": ["The learned potential PET-OMat, first guess at the structure, which DFT may not use (36 atoms): 9 s on 4 vCPUs (AMD EPYC).", "r²SCAN+U single point, 20 runs (spin-polarised): from 7 s (36 atoms, 20 k-points, light settings) to 58 s (36 atoms, 84 k-points) on 16 vCPUs, summing to 9.3 min.", "r²SCAN+U single point (36 atoms, 20 k-points, light settings): 28 s on 4 vCPUs (AMD EPYC).", "r²SCAN+U relaxation (36 atoms, 20 k-points, spin-polarised, 7 steps): 28 s on 16 vCPUs (AMD EPYC).", "r²SCAN+U single point with band energies, 2 runs (36 atoms, 84 k-points, spin-polarised): 62 s (bands at 75 k-points) and 73 s (bands at 10 k-points) on 16 vCPUs.", "Together these used 3.2 vCPU-hours."]}}